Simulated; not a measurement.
{"title": "Diffusion of K through IrSi, by Si vacancies", "series": ["Guests in IrSi, on the Si site", "K in silicides, on a non-metal's site"], "method": "Plane-wave PAW DFT in our DFT code, in a neutral periodic cell of the ideal crystal, of fixed size, at 0 K, with no zero-point energy or spin–orbit coupling. The learned potential PET-OMat-S 1.0 proposed starting structures, and gives none of the values. r²SCAN relaxed them with quicker settings: a 2×2×2 k-mesh, a smearing of 0.2 eV, coarser grids, larger cores for a host's late metals, and plane waves that fade out around 390 eV. r²SCAN's energies are single points at those structures, on a 6×6×5 mesh (interpolated from a coarser one) with that cutoff at 570 eV and a search for lower electronic and magnetic states, and are extrapolated from a smearing of 0.1 eV to none. PBEsol, RPBE and optB86b-vdW gave single points on the coarse mesh, with spin only where r²SCAN has moments and with those structures stretched to each one's own lattice, and take r²SCAN's correction for the mesh.", "search": "The potential found 31 forms and tried 148 paths between them. r²SCAN then made 24 relaxations, screened the saddles that could matter by single points, and made 22 climbing-image elastic bands, from bent starts. No saddle's vibrations were calculated. The search allows one vacancy, within 4.9 Å of the guest, and at most one host atom on a wrong site, so it leaves out clusters of vacancies. This is diffusion through the perfect lattice, while in a real film grain boundaries are often much faster.", "definitions": "The migration barrier is the highest saddle of the lowest path found on which the guest can travel without end, over the defect's lowest form. The pair has to travel as a whole, so the vacancy must also get round the guest, or leave it and come back. A binding energy is positive where the two attract. The activation energies are the highest saddle over the lone guest on its site, with and without the cost of making the vacancy, and hold at low temperature while few guests are paired. But where a vacancy costs less than the binding energy, most guests on these sites are paired in equilibrium, so the one with equilibrium vacancies counts from the pair, and equals the migration barrier. Clusters aren't allowed for. A guest that prefers another sort of site has to pay that difference too. A removed host atom goes to a reservoir at either of two limits. Each is where the host meets that pure element (face-centred cubic Ir; diamond-cubic Si) or, if that comes first, where the other element's vacancies cost nothing. Each method has its own limits, which are named as in r²SCAN. These are outer bounds, which ignore antisites, the host's other compounds and any that the guest would form. A relaxation volume is by how much the defect would swell the crystal at a fixed shape (which the bulk modulus also assumes), and directions are on the conventional cell's three axes.", "known_errors": "Against measurements, the main method's activation energies with equilibrium vacancies, taken at a pure element's chemical potential or midway between the two and not at these records' narrower limits, were 51% off on average (2.25 eV, and at worst 101% too high, for Mo in MoSi₂) for 10 cases in TiC, ZrC, NbC, NiAl, MoSi₂, TiSi₂, CoSi₂ and TiN, and 9 were too high. That misses our mark for the values. The other functionals erred alike. The cell's size and the search's limits explain a part. The rest, which wasn't tested, is probably that real samples are off stoichiometry, and diffuse by clusters of defects or along boundaries. So diffusion in a real film may be many decades faster. The barrier wasn't checked apart from the other terms. In tests, a final mesh 1.6 times as dense moved 9 barriers by 0.01 eV on average (0.4% of their size, and 0.03 eV at most), and 21 vacancies' formation energies by 0.03 eV on average (1.4% of their size, and 0.13 eV at most). Cells of twice the size moved 14 barriers by 0.09 eV on average (3.0% of their size, and 0.39 eV at most), and 12 vacancies' formation energies by 0.07 eV on average (2.3% of their size, and 0.29 eV at most). VASP in our DFT code's place moved 7 barriers by 0.01 eV on average (0.3% of their size, and 0.02 eV at most), and 4 vacancies' formation energies by 0.01 eV on average (0.3% of their size, and 0.02 eV at most). The search can miss a lower path or form. Of 53 routes that a test searched again, twice as hard and with other potentials, 4 ended with a saddle or a resting form over 0.1 eV lower, and 2 with one that much higher, by up to 23% of the barrier. Binding energies are less sure in proportion. The denser mesh moved 7 of them by 0.03 eV on average (9% of their size, and 0.06 eV at most), and the larger cells moved 10 by 0.04 eV (10%, and 0.14 eV at most).", "doubts": ["Some of these results are doubtful; see the notes after them."], "host": {"name": "IrSi", "structure": "MnP type", "space_group": "Pnma (62)", "r²SCAN lattice constants, Å": [5.54, 3.259, 6.265], "r²SCAN bulk modulus, GPa": 242, "supercell": "96 sites, at least 11.61 Å from their images", "formation energy, eV per atom": {"r²SCAN": -0.73, "PBEsol": -0.73, "RPBE": -0.66, "optB86b-vdW": -0.65}, "r²SCAN mean Bader charges, e": {"Ir": -1.32, "Si": 1.32}, "r²SCAN chemical potentials, in eV from the pure elements'": {"Ir-rich": {"Ir": 0.0, "Si": -1.46}, "Si-rich": {"Ir": -1.46, "Si": 0.0}}}, "values": {"migration barrier, eV": {"r²SCAN": 2.62, "PBEsol": 2.57, "RPBE": 2.39, "optB86b-vdW": 2.61}, "vacancy's formation energy, eV": {"against pure Si": {"PBEsol": 3.62, "RPBE": 3.24, "optB86b-vdW": 3.47}, "Ir-rich": {"PBEsol": 2.17, "RPBE": 1.91, "optB86b-vdW": 2.17}, "Si-rich": {"PBEsol": 3.62, "RPBE": 3.24, "optB86b-vdW": 3.47}}, "activation energy with equilibrium vacancies, eV": {"Ir-rich": {"r²SCAN": 2.62, "PBEsol": 2.57, "RPBE": 2.39, "optB86b-vdW": 2.61}, "Si-rich": {"PBEsol": 4.01, "RPBE": 3.39, "optB86b-vdW": 3.75}}, "binding energy of the lowest pair, eV": {"r²SCAN": 2.37, "PBEsol": 2.18, "RPBE": 2.24, "optB86b-vdW": 2.32}, "activation energy at a fixed concentration of vacancies, eV": {"r²SCAN": 0.24, "PBEsol": 0.39, "RPBE": 0.15, "optB86b-vdW": 0.29}, "r²SCAN binding energy of a pair 4.81 Å apart, partly with the quicker settings, eV": 0.35, "the path's highest hop that moves the guest": {"in which": "the guest moves 1.21 Å", "its top over the lowest pair, eV": {"r²SCAN": 1.2, "PBEsol": 1.07, "RPBE": 1.06, "optB86b-vdW": 1.24}}, "directions": "That barrier is for travel along [0 1 0] or any equivalent. A vacancy that goes further than 4.9 Å from the guest wasn't tried, and might open more directions at that barrier.", "migration barrier in all three dimensions (an upper bound), eV": {"r²SCAN": 3.29, "PBEsol": 3.3, "RPBE": 3.01, "optB86b-vdW": 3.23}}, "rates": {"about": "Each is log₁₀ of a rate in s⁻¹, as ν exp(−E/kT) with that functional's energy. ν is 7.3 THz, the frequency in a sine-shaped well of the limiting hop's r²SCAN height, length and mass. That leaves out the entropy and the number of equivalent hops, which can add two or more decades, and an error of 0.1 eV is 0.75 decades at 400 °C.", "one pair's passages over the highest saddle": {"100 °C": {"r²SCAN": -22.5, "PBEsol": -21.8, "RPBE": -19.4, "optB86b-vdW": -22.3}, "400 °C": {"r²SCAN": -6.7, "PBEsol": -6.4, "RPBE": -5.0, "optB86b-vdW": -6.7}, "800 °C": {"r²SCAN": 0.6, "PBEsol": 0.8, "RPBE": 1.7, "optB86b-vdW": 0.6}}}, "the lowest form, in r²SCAN": {"form": "The guest lies off the sites, 1.14 Å from the nearest. Empty or shared sites: Si (1.1 Å from the guest), Ir (1.3 Å from the guest). An atom of Ir (3.2 Å from the guest) stands on a site of Si.", "guest's nearest atoms' distances, Å": {"Ir": [2.73, 2.73, 2.73, 3.18, 3.33, 3.33], "Si": [3.08, 3.08, 3.17, 3.17, 3.25, 3.25, 3.41, 3.41, 3.42]}, "guest's Bader charge, e": 0.66, "guest's Bader volume, Å³": 13.9, "guest's moment, μB": 0.0, "relaxation volume, Å³": 5.7, "atoms around the guest (x y z from it, Å)": "Ir -1.97 0.00 -1.89; Ir 0.89 1.93 1.71; Ir 0.89 -1.93 1.72; Si -0.15 -1.74 -2.54; Si -0.15 1.74 -2.54; Si 2.64 -1.74 -0.10; Si 2.64 1.74 -0.10; Ir 1.35 0.00 -2.88; Si -2.90 -1.48 -0.08; Si -2.89 1.49 -0.08; Ir -1.96 1.56 2.19; Ir -1.96 -1.56 2.19; Si -0.94 -3.20 0.71; Si -0.94 3.20 0.71; Si 1.80 0.00 2.91"}, "the highest saddle, in r²SCAN": {"on a hop in which": "an atom of Si moves 2.18 Å", "that atom's nearest atoms' distances, Å": {"Ir": [2.28, 2.31, 2.36, 2.38], "Si": [2.4, 2.53]}, "guest's nearest atoms' distances, Å": {"Ir": [2.55, 2.59, 2.91, 2.95, 2.96], "Si": [2.82, 2.85]}, "guest's Bader charge, e": 0.61, "guest's Bader volume, Å³": 13.8, "guest's moment, μB": 0.0, "relaxation volume, Å³": 11.5, "atoms around the guest (x y z from it, Å)": "Ir -0.55 -1.52 1.97; Ir -0.51 0.96 -2.35; Si -1.60 2.24 -0.59; Si 0.46 -2.81 0.15; Ir 2.24 -1.39 1.22; Ir 2.26 0.76 -1.73; Ir -0.64 2.34 1.70; Si -2.21 0.45 2.45; Si 1.25 -1.04 -2.93; Ir 2.20 2.28 1.09; Ir -0.47 -2.69 -2.13"}, "path": {"about": "Energies here are r²SCAN's with the quicker settings, over form A, which is the lowest with the final ones. These hops can be repeated without end, and each round advances the guest by 1.63 Å along [0 1 0] on average.", "forms": {"A": {"energy, eV": 0.0, "form": "The guest lies off the sites, 1.14 Å from the nearest. Empty or shared sites: Si (1.1 Å from the guest), Ir (1.3 Å from the guest). An atom of Ir (3.2 Å from the guest) stands on a site of Si."}, "B": {"energy, eV": 1.15, "form": "The guest lies off the sites, 0.76 Å from the nearest. Empty sites: Si (0.8 Å from the guest), Si (2.0 Å from the guest)."}, "C": {"energy, eV": 2.29, "form": "The guest is on a site of Si, 0.63 Å from its centre. Empty or shared sites: Si (2.1 Å from the guest), Si (4.5 Å from the guest). An atom of Si (3.2 Å from the guest) lies off the sites, 2.31 Å from an atom of Ir."}, "D": {"energy, eV": 2.02, "form": "The guest is on a site of Si, 0.26 Å from its centre. Empty site: Si (5.1 Å from the guest)."}}, "hops": [{"from": "B", "to": "C", "in which": "an atom of Si moves 2.18 Å", "top, eV": 2.61}, {"from": "C", "to": "D", "in which": "an atom of Si moves 1.83 Å", "top, eV": 2.49}, {"from": "D", "to": "C", "in which": "an atom of Si moves 1.83 Å", "top, eV": 2.49}, {"from": "C", "to": "B", "in which": "an atom of Si moves 2.18 Å", "top, eV": 2.61}, {"from": "B", "to": "B", "in which": "the guest moves 1.21 Å", "top, eV": 1.17}]}, "notes_on_the_results": {"doubts": ["With the highest saddle the whole cell distorts (its far half by 0.11 Å), so that energy may depend much on the cell's size.", "In r²SCAN the guest and a vacancy on the Si sites still attract by 0.35 eV when 4.81 Å apart. If that comes from the cell's size, that site's solution, binding and activation energies are off by up to as much.", "A host atom's hop limits the path, and atoms can take wrong sites well under its top. Cycles with two host atoms on wrong sites weren't tried, so the barrier is an upper bound.", "The host's atoms are arranged otherwise in the lowest pair than round the lone vacancy. The other methods take r²SCAN's choice for each, which may itself make their binding energies differ."]}, "run_times": ["r²SCAN relaxation of the perfect supercell, in our DFT code (96 atoms): 40 s on 16 vCPUs (AMD EPYC).", "r²SCAN single points at the full cutoff, on the fine mesh with a search for lower electronic states, and on the coarse mesh, in our DFT code, 11 runs (95 to 96 atoms): 29 to 52 s each on one H100.", "single points in PBEsol, RPBE, optB86b-vdW, in our DFT code, 4 runs (95 to 96 atoms): 10 to 52 s each on one H100.", "relaxations of a reference crystal or molecule in each functional, in our DFT code, 8 runs (1 to 8 atoms): 8 to 105 s each on 8 vCPUs (AMD EPYC, Intel Xeon 6975P-C).", "a search for forms and paths with the learned potential PET-OMat-S 1.0, which only proposes structures (95 atoms): 1,580 s on 8 vCPUs (AMD EPYC).", "a stretch of the search for the lowest path, which is many r²SCAN relaxations and elastic bands, in our DFT code (95 atoms): 494 s on one H100.", "a search for single sites' forms with the learned potential PET-OMat-S 1.0, which only proposes structures, 2 runs (95 to 96 atoms): 40 to 325 s each on 4 vCPUs (AMD EPYC).", "r²SCAN relaxations of one site, in our DFT code, 2 runs (95 to 96 atoms): 79 to 155 s each on 8 vCPUs (AMD EPYC, AMD EPYC 9755)."]}